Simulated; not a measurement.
{"formula": "NiP2O6", "space_group": "C2/c", "property": "band gap and magnetic moments under pressure", "method": {"name": "r²SCAN+U (U = 2.4 eV on Ni), from cells of slightly less and more volume with the shape and atoms relaxed, at 0 K", "program": "dft", "known_error": "In our tests of r²SCAN on nine mostly stiff crystals without moments, the gap's dE/d ln V was on average 1.0 eV from the measured one and its dE/dP 7 meV per GPa, though a soft crystal's error per GPa can be many times that, and those tests say nothing of a magnet's slopes."}, "notes": ["The remaining notes are on the crystal's structure and ground state.", "A crystal with this formula and space group has been made, but this one began from another, predicted structure, and needn't have the same arrangement of atoms.", "In our tests on oxides of divalent Mn or Ni, the gap in r²SCAN with a U was mostly too narrow, by up to 1.8 eV.", "r²SCAN+U can choose the wrong magnetic order, or give one to a crystal that really has none."], "structure": {"cell": {"a": 9.63, "b": 8.739, "c": 4.994, "beta": 108.16}, "sites": [["Ni", "4e", 0, 0.1038, 0.25], ["P", "8f", 0.2114, 0.4086, 0.239], ["O", "8f", 0.1246, 0.0752, 0.6619], ["O", "8f", 0.1476, 0.2533, 0.1919], ["O", "8f", 0.1466, 0.495, 0.4566]], "relaxed_in": "r²SCAN+U (U = 2.4 eV on Ni)", "starting_structure": "a calculated one from the Alexandria database"}, "values": {"gap_slope_with_pressure_meV_per_GPa": 35.1, "gap_slope_with_log_volume_eV": -3.47, "least_direct_gap_slope_with_log_volume_eV": -3.47, "log_moment_slope_with_log_volume": -0.01, "hydrostatic_bulk_modulus_GPa": 98.8}, "ground_state": {"method": "r²SCAN+U", "program": "dft", "energy_above_hull_meV_per_atom": 0, "band_gap_eV": 4.78, "magnetic_order": "antiferromagnetic"}, "notes_on_the_results": {"notes": ["With 2% less and more volume (steps of 0.02 in ln V), and the shape and atoms relaxed, in the same magnetic order, the pressure changes by +2.07 and −1.88 GPa, which is a bulk modulus of 98.8 GPa. Each 1% of volume changes a by 0.32%, b by 0.40% and c by 0.24%, and the angles too.", "The r²SCAN+U gap changes by +66 meV when squeezed and by −73 meV when stretched, so dE/d ln V is −3.47 eV and dE/dP is 35.1 meV per GPa.", "The gap stays direct, so the least direct gap has nearly the same slope.", "The integral of the spin density's size, which is 0.23 μB per atom, changes by +0.01% when squeezed and by −0.02% when stretched, so d ln m/d ln V is −0.01."]}, "run_times": {"this_property": ["r²SCAN+U relaxation in a fixed cell, 7 runs (36 atoms, 108 k-points, spin-polarised): from 37 s (2 steps) to 85 s (6 steps) on 16 vCPUs (AMD EPYC), summing to 7.3 min.", "r²SCAN+U single point with band energies, 3 runs (36 atoms, 108 k-points, bands at 57 k-points, spin-polarised): 40 to 46 s each on 16 vCPUs, summing to 2.2 min.", "Together these used 2.5 vCPU-hours."]}}